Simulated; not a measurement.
{"formula": "LaMn4O(BO3)3", "space_group": "Cm", "property": "magnetic ordering temperature, exchange couplings and magnons", "method": {"name": "r²SCAN+U (U = 1.7 eV on Mn) fit to collinear orders' energies, with a classical Monte Carlo", "program": "The DFT code and UppASD 6.0.2", "known_error": "On oxides and fluorides with a U it was mostly too low, and came within a quarter of the measured ordering temperature for 7 of 9 in our first test but only 1 of 11 in a second, where it gave 0.1 to 2 times the measured one, and it was far too high for a ferromagnetic iodide."}, "notes": ["The couplings are from the energies of collinear orders, with the relaxed crystal held. 45 runs were made, in cells of up to 54 atoms. The k-meshes have 60 to 150 points.", "The magnons are from linear spin-wave theory without anisotropy.", "The Curie–Weiss temperature is much rougher than an ordering temperature, and can have the wrong sign where couplings compete.", "A coupling's neighbours are the number of such pairs that an atom of its first site has, on average.", "With the same couplings, quantum spins S would have mean-field and Curie–Weiss temperatures (S + 1)/S times as large as these classical ones.", "With a U the couplings and magnons may still be too strong. Classical spins order too low, which can hide that in the temperature.", "An element's sites are numbered as they come in the structure.", "The remaining notes are on the crystal's structure and ground state.", "In our tests on oxides of divalent Mn or Ni, the gap in r²SCAN with a U was mostly too narrow, by up to 1.8 eV.", "r²SCAN+U can choose the wrong magnetic order, or give one to a crystal that really has none."], "structure": {"cell": {"a": 7.816, "b": 15.512, "c": 3.447, "beta": 100.25}, "sites": [["La", "2a", -0.0022, 0, -0.0017], ["Mn", "4b", 0.1557, 0.3845, 0.3476], ["Mn", "4b", 0.2968, 0.1783, 0.6775], ["B", "2a", 0.3994, 0, 0.7248], ["B", "4b", 0.4762, 0.3011, 0.1058], ["O", "2a", 0.2223, 0, 0.6032], ["O", "2a", 0.799, 0, 0.4152], ["O", "4b", 0.129, 0.1532, 0.1115], ["O", "4b", 0.3212, 0.3353, 0.9133], ["O", "4b", 0.478, 0.2235, 0.2974], ["O", "4b", 0.4852, 0.0776, 0.7835]], "relaxed_in": "r²SCAN+U (U = 1.7 eV on Mn)", "starting_structure": "a calculated one from the Open Quantum Materials Database"}, "values": {"neel_temperature_K": 29, "mean_field_temperature_K": 48, "curie_weiss_temperature_K": -28, "model_keeps_the_order": true, "magnon_bandwidth_meV": 5.5, "fastest_magnon_speed_km_per_s": 1.9, "slowest_magnon_speed_km_per_s": 0.8, "mean_spins_with_what_they_induce_μB": {"Mn1": 5.0, "Mn2": 5.0}, "chief_couplings": [{"pair": "Mn1–Mn2", "distance_Å": 3.35, "neighbours": 1, "spins": "parallel", "J_meV": 1.2}, {"pair": "Mn1–Mn2", "distance_Å": 3.44, "neighbours": 1, "spins": "parallel", "J_meV": 0.94}, {"pair": "Mn1–Mn2", "distance_Å": 3.51, "neighbours": 1, "spins": "opposed", "J_meV": -1.27}, {"pair": "Mn1–Mn2", "distance_Å": 4.2, "neighbours": 1, "spins": "opposed", "J_meV": -2.15}, {"pair": "Mn1–Mn2", "distance_Å": 5.03, "neighbours": 1, "spins": "parallel", "J_meV": -0.77}, {"pair": "Mn1–Mn2", "distance_Å": 5.54, "neighbours": 1, "spins": "opposed", "J_meV": -0.06}, {"pair": "Mn1–Mn2", "distance_Å": 5.57, "neighbours": 1, "spins": "opposed", "J_meV": -0.07}, {"pair": "Mn1–Mn2", "distance_Å": 5.63, "neighbours": 1, "spins": "opposed", "J_meV": -0.06}, {"pair": "Mn1–Mn2", "distance_Å": 5.87, "neighbours": 1, "spins": "parallel", "J_meV": 0.02}, {"pair": "Mn1–Mn2", "distance_Å": 6.02, "neighbours": 1, "spins": "parallel", "J_meV": 0.03}, {"pair": "Mn1–Mn2", "distance_Å": 6.24, "neighbours": 1, "spins": "parallel", "J_meV": 0.02}, {"pair": "Mn1–Mn2", "distance_Å": 6.72, "neighbours": 1, "spins": "opposed", "J_meV": 0.01}, {"pair": "Mn1–Mn2", "distance_Å": 6.84, "neighbours": 1, "spins": "opposed", "J_meV": -0.06}, {"pair": "Mn1–Mn2", "distance_Å": 6.93, "neighbours": 1, "spins": "parallel", "J_meV": 0.01}, {"pair": "Mn1–Mn2", "distance_Å": 7.31, "neighbours": 1, "spins": "parallel", "J_meV": -0.05}, {"pair": "Mn1–Mn2", "distance_Å": 7.42, "neighbours": 1, "spins": "opposed", "J_meV": -0.01}, {"pair": "Mn1–Mn2", "distance_Å": 7.44, "neighbours": 1, "spins": "opposed", "J_meV": -0.02}, {"pair": "Mn1–Mn2", "distance_Å": 7.49, "neighbours": 1, "spins": "opposed", "J_meV": -0.02}, {"pair": "Mn1–Mn1", "distance_Å": 3.45, "neighbours": 2, "spins": "parallel", "J_meV": 0.24}, {"pair": "Mn1–Mn1", "distance_Å": 3.58, "neighbours": 1, "spins": "opposed", "J_meV": -7.42}, {"pair": "Mn1–Mn1", "distance_Å": 5.72, "neighbours": 2, "spins": "opposed", "J_meV": -0.08}, {"pair": "Mn1–Mn1", "distance_Å": 6.31, "neighbours": 2, "spins": "opposed", "J_meV": -0.33}, {"pair": "Mn1–Mn1", "distance_Å": 6.89, "neighbours": 2, "spins": "parallel", "J_meV": -0.07}, {"pair": "Mn1–Mn1", "distance_Å": 7.02, "neighbours": 2, "spins": "opposed", "J_meV": -0.05}, {"pair": "Mn2–Mn2", "distance_Å": 3.45, "neighbours": 2, "spins": "parallel", "J_meV": 0.9}, {"pair": "Mn2–Mn2", "distance_Å": 4.5, "neighbours": 2, "spins": "opposed", "J_meV": -0.18}, {"pair": "Mn2–Mn2", "distance_Å": 5.23, "neighbours": 2, "spins": "opposed", "J_meV": -0.85}, {"pair": "Mn2–Mn2", "distance_Å": 5.53, "neighbours": 1, "spins": "opposed", "J_meV": -1.29}, {"pair": "Mn2–Mn2", "distance_Å": 6.07, "neighbours": 2, "spins": "opposed", "J_meV": -0.08}, {"pair": "Mn2–Mn2", "distance_Å": 6.52, "neighbours": 2, "spins": "opposed", "J_meV": -0.01}, {"pair": "Mn2–Mn2", "distance_Å": 6.89, "neighbours": 2, "spins": "parallel", "J_meV": -0.09}]}, "ground_state": {"method": "r²SCAN+U", "program": "dft", "energy_above_hull_meV_per_atom": 40, "magnetic_order": "antiferromagnetic"}, "notes_on_the_results": {"notes": ["They are fitted to E = −Σ J e·e over pairs of unit vectors, so a positive J favours parallel spins. There are 34 couplings, out to 7.5 Å, which take in those of longer bonds. Of the couplings, 3 are too small to tell from none, and taken as none. The fit misses the energies by 0.00 meV per spin, where those energies span 10 meV per spin.", "All of one atom's couplings add up to: Mn1 +13.8, Mn2 +10.2 meV. In such a sum each counts as positive where it favours this order. In the model, parallel spins lie 9.6 meV per spin above this order, with the structure held.", "In the model this order is stable against every small turn, so no spiral, canting or other order lies lower."]}, "run_times": {"this_property": ["r²SCAN+U single point, 31 runs (spin-polarised): from 67 s to 9.5 min (both of those: 36 atoms, 75 k-points) on 4 vCPUs (Intel Xeon), summing to 2.2 h.", "r²SCAN+U single point, 14 runs (54 atoms, 60 k-points, spin-polarised): 1.8 to 11 min each on 16 vCPUs (Intel Xeon), summing to 69 min.", "UppASD, classical Heisenberg Monte Carlo temperature scan with the model's ground state and spin waves (4 spins and 60 couplings per cell, supercells of some thousands of spins): 25 s on 16 vCPUs (AMD EPYC).", "Together these used 27 vCPU-hours."]}}